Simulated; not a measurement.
{"formula": "Ba4TiN4", "space_group": "P-1", "property": "point defect", "of": {"defect": "Pm on Ba's site", "site": ["Ba", "2i", 0.2114, 0.005, 0.0617]}, "method": {"name": "HSE06 supercell at one k-point, with the atoms held where r²SCAN left them after a search in PBEsol, and corrected for its size, with the 4f electrons of Pm held in the core, as many as Pm³⁺ has", "program": "VASP 6.6.1, with our DFT code for the band gap and the permittivities, and pydefect 0.10.1 for the correction", "known_error": "This sort of defect wasn't checked systematically, but donors' levels deeper than 0.1 eV were 0.3 eV from measured ones on average, and anion vacancies' 0.5 eV; any level at which the 4f shell of Pm gains or loses an electron is missing, and so is any charge that needs one."}, "notes": ["Only the nearest neighbours are listed, so longer bonds may be left out.", "The remaining notes are on the crystal's structure and ground state.", "The gap in r²SCAN is typically 20 to 30% too narrow, by our tests."], "caution": "Some of these results are doubtful; see the notes after them.", "structure": {"cell": {"a": 6.716, "b": 6.79, "c": 9.646, "alpha": 72.2, "beta": 79.42, "gamma": 66}, "sites": [["Ba", "2i", 0.2114, 0.005, 0.0617], ["Ba", "2i", 0.2471, 0.7304, 0.4604], ["Ba", "2i", 0.2697, 0.0766, 0.6542], ["Ba", "2i", 0.2914, 0.5245, 0.8797], ["Ti", "2i", 0.2312, 0.3381, 0.2562], ["N", "2i", 0.035, 0.1746, 0.3177], ["N", "2i", 0.0755, 0.6388, 0.1373], ["N", "2i", 0.4004, 0.3141, 0.4113], ["N", "2i", 0.4591, 0.1807, 0.1267]], "relaxed_in": "r²SCAN", "starting_structure": "a calculated one from the Materials Project"}, "values": {"host_band_gap_eV": 1.67, "stable_charges": [1, 0], "transition_levels": [{"charges": "+1/0", "above_valence_band_eV": null, "below_conduction_band_eV": null}]}, "ground_state": {"method": "r²SCAN", "program": "our DFT code", "energy_above_hull_meV_per_atom": 44, "magnetic_order": "none"}, "notes_on_the_results": {"notes": ["Charges from +1 to −1 were calculated, in a supercell of 54 atoms whose images lie 10.7 Å apart. There, at one mean-value k-point, away from Γ, VASP relaxed twelve defect structures with PBEsol, and then, with r²SCAN, the best at each charge that the defect held. A relaxation stops, often at its first step in the second functional, once it is predicted to gain under 4 meV more in the first or 8 meV in the second, and that gain is counted. One that runs out of steps may have up to 50 meV left. The size correction (after Kumagai and Oba) uses a static permittivity of 21 to 31 by axis. Of three sites it is on the one that is lowest at a charge of +1, by 0.23 and 0.57 eV in PBEsol. Its other charges were started only there, and on another site its levels may differ. Of the four sites that Ba has, only three were calculated.", "VASP then ran HSE06 on two of the defect's structures and on the perfect cell, with the atoms held. Those are the states that were stable in r²SCAN or might become so, and the hybrid hasn't tested any other charge. The valence-band top is the perfect cell's highest level, moved by r²SCAN's step from its k-point to the true top, and the gap of 1.7 eV is HSE06's by our DFT code.", "A carrier is widely spread in the hybrid. In so small a cell its exchange with itself and the size correction then make its level too deep, so that isn't settled.", "As the Fermi level rises through the gap, the defect's charge goes from +1 to 0. (+1/0) isn't settled, and came out 1.37 eV above the valence-band top and 0.30 eV below the conduction-band bottom. No negative state was found to be stable in the gap.", "Counting from the valence-band top, the study from r²SCAN's energies, in the same gap, has (+1/0) shallow, about 0.015 eV from the conduction-band bottom by a hydrogen-like model.", "At a charge of +1, it has 5 N at 2.40 to 2.58 Å, where Ba had 5 N at 2.65 to 2.89 Å. At a charge of 0, with one unpaired electron and 52% of the atoms' spin on three Ba, it has 5 N at 2.39 to 2.56 Å, where Ba had 5 N at 2.65 to 2.89 Å.", "At a charge of 0 a carrier has a wide orbital, which in so small a cell gains up to 0.11 eV too much by exchange with itself, so it may be bound that much less.", "The 4f electrons of Pm are held in the core, so any band edge, level or trapping that they would bring is left out. At a charge of −1 the extra electrons spread widely from each of the search's usual starting structures that settled in PBEsol, whose conduction band lies too low. So four distorted starting structures were relaxed again at a k-point where that band lies 0.08 eV higher. None gave a settled structure with those electrons localised in the gap. A DX centre isn't ruled out."]}, "run_times": {"this_property": ["Our DFT code, r²SCAN single point (18 atoms, 24 k-points): 18 s on 4 vCPUs (Intel Xeon).", "Our DFT code, HSE06 single point with band energies (18 atoms, 48 k-points, bands at 1 k-point): 2.6 min on 32 vCPUs (Intel Xeon).", "Our DFT code, r²SCAN single point with band energies (18 atoms, 60 k-points, bands at 4 k-points): 10 s on 16 vCPUs (Intel Xeon).", "Our DFT code, r²SCAN DFPT Γ-point phonons, permittivity and Born charges with their ground state (18 atoms, 75 k-points, further k-points of its own for the field's response): 91 s on 16 vCPUs (AMD EPYC).", "pydefect, finite-size charge corrections, 12 runs: 2 to 4 s each on 4 vCPUs, summing to 32 s.", "Its runs, timed or not, include those on the perfect crystal, and the semilocal search for the defect's structures."]}}